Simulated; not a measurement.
{"formula": "Hf3TiFe8", "space_group": "R3m", "property": "relaxed structure and formation energy", "method": {"name": "r²SCAN", "program": "dft", "known_error": "On magnetic metals in our tests, it missed measured formation enthalpies by 0.08 eV per atom and volumes by 2% on average. Its competing phases and elements may have used any of our builds. Put on one zero, their energies agreed within 0.13 meV per atom in nine of ten, but about one magnetic run in fifty ended in another state."}, "notes": ["A learned potential took the relaxation's first steps, and DFT finished it. No distortion of lower symmetry was looked for, except any that an order of spins or orbitals brings, so the crystal may be unstable against one.", "The values with spin–orbit coupling rest on a further run, with no atom moved and the spins started along c. All the others leave it out.", "The hull is built from a list of measured and predicted phases of these elements, in the same method. Most of those were relaxed by a learned potential and then loosely by DFT, which in a few left the potential's cell as it was.", "In our tests the cohesive energies of 22 transition metals missed by 0.4 eV per atom on average, and a compound carries its elements' errors in proportion.", "The states at the Fermi level are averaged over about 0.1 eV.", "A label such as Hf1 counts that element's sites, in the structure's order.", "The formation energy is relative to hcp Hf, ω-Ti (lower in r²SCAN than its usual form) and ferromagnetic bcc Fe.", "Our list of phases has no other structure of this formula, so none was compared.", "r²SCAN puts the magnetic metals Cr, Fe and Co too low in energy beside many of their compounds, so one that has been made can seem unstable, most of all where that element is among its competing phases. In our tests, the formation energies of CoSb, Co₂P, Zr₂Co, HfCo₂, FeGe, FeSi and Cr₃Si lay about 0.1 to 0.2 eV per atom above measured ones, but those of Pt's alloys with Cr or Fe (CrPt₃, FePt, FePt₃ and Fe₃Pt) lay about as far below.", "r²SCAN can give a metal moments that are too large, or that the real one lacks, and can choose the wrong order."], "structure": {"cell": {"a": 4.938, "c": 24.188}, "sites": [["Hf", "3a", 0, 0, 0], ["Hf", "3a", 0, 0, 0.1262], ["Hf", "3a", 0, 0, 0.5032], ["Ti", "3a", 0, 0, 0.6269], ["Fe", "3a", 0, 0, 0.3139], ["Fe", "3a", 0, 0, 0.814], ["Fe", "9b", 0.1668, 0.8332, 0.3968], ["Fe", "9b", 0.1668, 0.8332, 0.8978]], "relaxed_in": "r²SCAN", "before_relaxation": {"source": "a calculated one from the Alexandria database", "space_group": "R3m", "cell": {"a": 4.902, "c": 24.055}, "sites": [["Hf", "3a", 0, 0, 0], ["Hf", "3a", 0, 0, 0.1266], ["Hf", "3a", 0, 0, 0.504], ["Ti", "3a", 0, 0, 0.6276], ["Fe", "3a", 0, 0, 0.3143], ["Fe", "3a", 0, 0, 0.8144], ["Fe", "9b", 0.1669, 0.8331, 0.397], ["Fe", "9b", 0.1669, 0.8331, 0.8984]]}}, "values": {"formation_energy_eV_per_atom": -0.247, "energy_above_hull_meV_per_atom": 1, "cohesive_energy_eV_per_atom": 5.34, "band_gap_eV": 0.0, "states_at_fermi_level_per_eV_per_atom": 0.53, "unenhanced_sommerfeld_coefficient_mJ_per_K2_per_mol_of_atoms": 1.24, "density_g_per_cm3": 10.04, "volume_Å3_per_atom": 14.19, "magnetic_order": "ferrimagnetic", "kind_of_order_is_decided_in_this_method": true, "net_moment_μB_per_formula_unit": 14.51, "formation_energy_with_spin_orbit_eV_per_atom": -0.25, "band_gap_with_spin_orbit_eV": 0.0, "states_at_fermi_level_with_spin_orbit_per_eV_per_atom": 0.52, "dimensions_of_bonding": 3, "is_polar": true, "nearest_neighbours_Å": {"Fe–Fe": 2.46, "Hf–Fe": 2.85, "Ti–Fe": 2.87}, "neighbours": {"Hf1": "12 Fe (3 at 2.85, 3 at 2.89 and 6 at 2.91 Å), 3 Ti at 3.01 Å and 1 Hf at 3.05 Å", "Hf2": "12 Fe (9 at 2.90 and 3 at 2.91 Å) and 4 Hf (3 at 3.04 and 1 at 3.05 Å)", "Hf3": "12 Fe (6 at 2.88, 3 at 2.90 and 3 at 2.94 Å), 1 Ti at 2.99 Å and 3 Hf at 3.04 Å", "Ti": "12 Fe (3 at 2.87 and 9 at 2.89 Å) and 4 Hf (1 at 2.99 and 3 at 3.01 Å)", "Fe1": "6 Fe at 2.46 Å, 3 Hf at 2.89 Å and 3 Ti at 2.89 Å [icosahedron]", "Fe2": "6 Fe at 2.48 Å and 6 Hf at 2.90 Å [icosahedron]", "Fe3": "6 Fe (1 at 2.46, 4 at 2.47 and 1 at 2.48 Å), 1 Ti at 2.87 Å and 5 Hf (2 at 2.90, 2 at 2.91 and 1 at 2.94 Å) [icosahedron]", "Fe4": "6 Fe (1 at 2.46, 4 at 2.47 and 1 at 2.48 Å), 4 Hf (1 at 2.85, 2 at 2.88 and 1 at 2.91 Å) and 2 Ti at 2.89 Å [icosahedron]"}, "lowest_mixture_of_other_formulas": [{"formula": "HfFe2", "space_group": "Fd-3m", "share_of_atoms": 0.5, "formation_energy_eV_per_atom": -0.256, "structure_is_from": "the Materials Project"}, {"formula": "HfTiFe4", "space_group": "F-43m", "share_of_atoms": 0.5, "formation_energy_eV_per_atom": -0.24, "structure_is_by_analogy": true}], "energy_above_that_mixture_meV_per_atom": 1}, "notes_on_the_results": {"notes": ["The relaxed crystal is itself among the listed phases, one from Alexandria."]}, "run_times": {"relaxation_and_ground_state": ["The learned potential PET-OMat, first guess at the structure, which DFT may not use (12 atoms): 9 s on 4 vCPUs (Intel Xeon).", "r²SCAN single point (12 atoms, 64 k-points, spin-polarised): 59 s on 4 vCPUs (Intel Xeon).", "r²SCAN relaxation, 2 runs (12 atoms, 256 k-points, spin-polarised): 25 s (5 steps) and 44 s (6 steps) on 16 vCPUs (AMD EPYC).", "r²SCAN single point, 17 runs (12 atoms, 196 k-points, light settings): from 19 s to 73 s (spin-polarised) on 4 vCPUs (Intel Xeon), summing to 13 min.", "r²SCAN single point, 44 runs (spin-polarised): from 14 s (24 atoms, 98 k-points, light settings) to 80 s (12 atoms, 196 k-points, light settings) on 16 vCPUs, summing to 26 min.", "r²SCAN single point with band energies (12 atoms, 500 k-points, bands at 150 k-points, spin-polarised): 45 s on 16 vCPUs (AMD EPYC).", "r²SCAN single point with density of states (12 atoms, 108 k-points, 864-point k-mesh for the density of states, spin-polarised): 20 s on 16 vCPUs (AMD EPYC).", "r²SCAN+SOC single point with density of states (12 atoms, 108 k-points, 864-point k-mesh for the density of states): 54 s on 16 vCPUs (AMD EPYC).", "Together these used 8.6 vCPU-hours."]}}